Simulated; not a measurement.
{"formula": "Hf6RuN", "space_group": "P-1", "property": "Mössbauer parameters", "of": {"nucleus": "99Ru"}, "method": {"name": "r²SCAN", "program": "dft", "known_error": "In our tests its isomer shifts missed 11 measured ones by 0.06 mm/s on average, of a range of 1.9."}, "notes": ["The parameters are for atoms at rest. Velocities are for the γ ray of 89.4 keV. The coupling is eQVzz, for the excited level's tabulated quadrupole moment Q of +231 mb (Stone, IAEA, INDC(NDS)-0833, 2021).", "The isomer shift is against Ru metal, from the density at the nucleus by a straight line that is fitted to the measured shifts of 11 sites. Four of those are complex ions, which we calculated in salts of our own choice. We haven't compared this nucleus's calculated couplings with measured ones.", "Spin–orbit coupling is left out, which can move the gradients at and beside Hf. In our tests it moved some heavy elements' by next to nothing, and Bi's in Bi₂Se₃ by over half."], "structure": {"cell": {"a": 5.004, "b": 5.671, "c": 5.788, "alpha": 97.03, "beta": 113.79, "gamma": 91.38}, "sites": [["Hf", "2i", 0.1102, 0.6366, 0.2394], ["Hf", "2i", 0.2598, 0.1712, 0.5159], ["Hf", "2i", 0.4379, 0.7106, 0.8418], ["Ru", "1a", 0, 0, 0], ["N", "1h", 0.5, 0.5, 0.5]], "relaxed_in": "r²SCAN", "starting_structure": "a calculated one from the Alexandria database"}, "values": {"sites": {"Ru": {"isomer_shift_mm_per_s": 0.08, "quadrupole_coupling_mm_per_s": 1.05, "Vzz_1e21_V_per_m2": 13.6, "asymmetry": 0.11, "Vzz_axis": "at 15° to its shortest bond (to Hf)"}}}, "ground_state": {"method": "r²SCAN", "program": "dft", "energy_above_hull_meV_per_atom": 94, "magnetic_order": "none"}, "notes_on_the_results": {"notes": ["By Löwdin's projections, Ru's d orbitals hold 7.40 electrons, and dxy + dx²−y² − (dxz + dyz)/2 − dz² is −0.03, with z along the axis of Vzz. These counts move charge from anions to cations, so they compare only between sites with like neighbours, and to about 0.03 electron. A positive imbalance makes Vzz more positive, but uneven p orbitals, which aren't counted, often outweigh it."]}, "run_times": {"this_property": ["r²SCAN single point with electric field gradients, 2 runs (8 atoms): 67 s (1,452 k-points) and 2.6 min (3,024 k-points) on 16 vCPUs (Intel Xeon).", "r²SCAN single point (8 atoms, 640 k-points): 47 s on 16 vCPUs (Intel Xeon).", "Together these used 71 vCPU-minutes."]}}